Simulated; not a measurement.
{"property": "how strain changes a hop's barrier", "host": "germanium", "formula": "Ge", "defect": "an interstitial Ti", "symbol": "Ti_i", "method": "Plane-wave PAW DFT, in a supercell of 256 sites with one k-point away from Γ, Gaussian smearing of 0.01 eV and no symmetry, at 0 K and without vibrations, dispersion or spin–orbit coupling. The starts are the lowest form and the highest saddle of the lowest path for long-range travel that a search with elastic bands had found in r²SCAN, without strain and with an older build. r²SCAN relaxed the atoms to 0.005 eV/Å without strain, and to 0.01 at each strain of the series. The saddle, to twice those forces, came from a minimum-mode search that tested its curvature and order once but not its ends, and was mostly followed by relaxations across that mode and our own Newton steps along it. HSE06 and PBEsol each moved the atoms again, without strain. Each method has its own lattice and elastic constants, and its cutoff's middle is 450 eV in r²SCAN, 390 eV in HSE06 and 390 eV in PBEsol. Each relaxed cell was searched for lower electronic states, with an open shell's net spin held. A strained one starts from the unstrained structure and magnetic order, so another form may come lower under strain. Dipoles come from the stress less the perfect supercell's, averaged over the defect's own symmetry. Charged formation energies have Kumagai and Oba's correction, with r²SCAN's static permittivity and its slope in the strain. Their dipoles take the band edge's own slope, in place of the program's estimated offset. A barrier is a plain difference of energies.", "known_error": "This kind missed its check against measurements. The main methods missed five measured migration volumes, all small, by 93% of their mean size on average. Only one was in a host with a gap, germanium, where r²SCAN has the right sign but over twice the size. No saddle's anisotropy was checked. A migration volume can depend on the supercell's size, mostly in oxides and Ge. In r²SCAN a larger supercell changed 13 of 77 migration volumes by over 10% and 0.5 Å³, with a median of 19% among those. Ten of them were among the 32 in oxides, and two among the five in Ge.", "definitions": "Strain and stress are positive in tension. The conventional cell's a lies along x and its b in the plane of x and y, and tensors are listed as xx, yy, zz, yz, xz and xy. The elastic dipole is minus the formation energy's slope in the strain, with the atoms' chemical potentials fixed. The relaxation volume is that energy's slope in the pressure, where 1 Å³ is 6.24 meV/GPa. It's the crystal's change of volume at a fixed number of sites. An atom's listed neighbours are only its nearest, and may leave out bonds that are over about a tenth longer. A charged defect's values depend on where its electrons go, and have the Fermi level tied to the valence band's top unless they name the conduction band. Where a strain splits either edge, dipoles and slopes take its mean. Germanium's gap and conduction edge are taken at L, as in the real crystal, though a method can put Γ lower. The barrier is the saddle's energy over the lowest form's, which needn't lie beside it, and leaves out the defect's formation. The migration dipole is the saddle's less the mean over the lowest form's orientations, and a positive migration volume means that pressure raises the barrier. Under biaxial strain the crystal is a film on the named plane with a free face, and under uniaxial stress a bar along the named direction with free sides, both by linear elasticity. Slopes are for the printed orientation under each equivalent plane or direction. The series takes at each sign the one that lowers the energy most, as if the defect could turn, and does so for the form and the saddle separately, so it gives the easiest copy of this hop, which needn't be enough for long-range travel. The barrier's slopes hold only while a strain splits the lowest form's orientations by less than kT.", "notes": ["In this host relaxation volumes, and the slopes that follow from them, depend on the supercell's size. In r²SCAN a larger supercell changed 9 of 13 tested states' relaxation volumes in this host by 12 to 36%.", "This charge needn't be the stable one at a given Fermi level."], "host_crystal": {"space_group": "Fd-3m", "a_b_c_Å": {"r²SCAN": [5.676, 5.676, 5.676], "HSE06": [5.686, 5.686, 5.686], "PBEsol": [5.676, 5.676, 5.676]}, "volume_per_atom_Å3": {"r²SCAN": 22.86, "HSE06": 22.98, "PBEsol": 22.85}, "bulk_modulus_GPa": {"r²SCAN": 72, "HSE06": 72, "PBEsol": 68}, "elastic_constants_in_r²SCAN_GPa": {"C11": 127, "C12": 44, "C44": 67}, "band_gap_eV": {"r²SCAN": 0.43, "HSE06": 0.74, "PBEsol": 0.09}, "gap_under_pressure_meV_per_GPa": {"r²SCAN": 46.5, "HSE06": 50.6, "PBEsol": 44.1}}, "lowest_form": {"charge": 1, "net_spin_μB": 3, "structure_in_r²SCAN": {"point_group_within_0.04_Å": "-43m", "in_words": "One Ti lies between the sites, with 4 Ge at 2.57 Å and 6 Ge at 2.90 Å. The largest moments, in μB, are 1.60 on Ti, 0.10 on Ge, 0.10 on Ge and 0.10 on Ge.", "nearest_atoms_Å": ["Ti 0.00 0.00 0.00", "Ge -1.49 -1.49 1.49", "Ge 1.49 1.48 1.49", "Ge 1.49 -1.49 -1.48", "Ge -1.49 1.49 -1.49", "Ge 0.00 0.00 -2.90", "Ge 0.00 -2.90 0.00", "Ge 2.90 0.00 0.00", "Ge -2.90 0.00 0.00", "Ge 0.00 2.90 0.00", "Ge 0.00 0.00 2.90"]}, "Bader_charges_and_volumes_in_r²SCAN": "Ti +1.11 e and 12.5 Å³", "elastic_dipole_eV": {"r²SCAN": [6.5, 6.5, 6.5, 0.0, 0.0, 0.0], "HSE06": [5.9, 5.9, 5.9, 0.0, 0.0, 0.0], "PBEsol": [6.3, 6.3, 6.3, 0.0, 0.0, 0.0]}, "relaxation_volume_Å3": {"r²SCAN": 14.4, "HSE06": 13.0, "PBEsol": 14.8}, "relaxation_volume_with_the_Fermi_level_at_the_conduction_band_Å3": {"r²SCAN": 21.9, "HSE06": 21.2, "PBEsol": 21.9}}, "saddle": {"charge": 1, "net_spin_μB": 3, "structure_in_r²SCAN": {"point_group_within_0.04_Å": "2/m", "in_words": "One Ti lies between the sites, with 6 Ge at 2.50 to 2.57 Å. The largest moments, in μB, are 1.59 on Ti, 0.13 on Ge, 0.13 on Ge and 0.13 on Ge.", "nearest_atoms_Å": ["Ti 0.00 0.00 0.00", "Ge -0.74 -0.74 -2.28", "Ge 0.74 0.74 2.28", "Ge 2.32 -0.82 0.73", "Ge 0.82 -2.32 -0.73", "Ge -0.82 2.32 0.73", "Ge -2.32 0.82 -0.73"]}, "Bader_charges_and_volumes_in_r²SCAN": "Ti +1.10 e and 13.0 Å³", "elastic_dipole_eV": {"r²SCAN": [11.3, 11.3, 11.6, 0.1, 0.1, -2.3], "HSE06": [10.8, 10.8, 10.9, 0.3, 0.3, -2.9], "PBEsol": [12.6, 12.6, 12.6, -0.7, -0.7, 0.7]}, "relaxation_volume_Å3": {"r²SCAN": 25.5, "HSE06": 24.0, "PBEsol": 29.6}, "relaxation_volume_with_the_Fermi_level_at_the_conduction_band_Å3": {"r²SCAN": 32.9, "HSE06": 32.1, "PBEsol": 36.7}}, "hop": {"largest_moves_between_its_ends": "Ti by (1.4, 1.4, -1.4) Å", "barrier_eV": {"r²SCAN": 1.21, "HSE06": 1.21, "PBEsol": 1.1}, "migration_dipole_eV": {"r²SCAN": [4.8, 4.8, 5.2, 0.1, 0.1, -2.3], "HSE06": [4.9, 4.9, 5.0, 0.3, 0.3, -2.9], "PBEsol": [6.3, 6.3, 6.3, -0.7, -0.7, 0.7]}, "migration_volume_Å3": {"r²SCAN": 11.0, "HSE06": 11.0, "PBEsol": 14.8}, "slopes_of_the_barrier": {"meV_per_%_of_biaxial_strain": {"(0 0 1)": {"r²SCAN": -60, "HSE06": -64, "PBEsol": -73}, "(0 1 0), (1 0 0)": {"r²SCAN": -66, "HSE06": -65, "PBEsol": -73}}, "meV_per_%_of_strain_under_uniaxial_stress": {"[1 1 0]": {"r²SCAN": -6, "HSE06": -2, "PBEsol": -42}, "[1 -1 0]": {"r²SCAN": -53, "HSE06": -60, "PBEsol": -28}, "[1 0 -1], [0 1 -1]": {"r²SCAN": -31, "HSE06": -29, "PBEsol": -42}, "[0 1 1], [1 0 1]": {"r²SCAN": -34, "HSE06": -35, "PBEsol": -28}}}, "classical_rates_with_an_assumed_prefactor_of_1e13_per_s": {"at_400_°C": {"log10_of_hops_per_s": {"r²SCAN": 3.9, "HSE06": 4.0, "PBEsol": 4.7}, "factor_at_1_GPa_of_pressure": {"r²SCAN": 0.31, "HSE06": 0.31, "PBEsol": 0.2}, "range_of_the_methods_in_decades": 0.8}}}, "agreement_of_the_methods": "Each of the defect's volumes and slopes has 3 methods. Of the 11 that aren't close to zero, they agree on every sign, and their range is a median 19% of the largest size.", "series_in_r²SCAN": {"hydrostatic_pressure": {"volume_change_%": [-1.5, 0.0, 1.5], "pressure_GPa": [1.12, 0.0, -1.04], "lowest_form": {"mean_distance_from_Ti_to_its_4_nearest_Ge_Å": [2.563, 2.572, 2.581]}, "saddle": {"mean_distance_from_Ti_to_its_6_nearest_Ge_Å": [2.537, 2.548, 2.558]}, "barrier_eV": [1.287, 1.213, 1.139]}, "biaxial_strain_on_(0 0 1)_unless_another_is_named": {"strain_%": [-2.0, -1.0, 0.0, 1.0, 2.0], "stress_GPa": [-3.03, -1.46, 0.0, 1.35, 2.52], "volume_change_per_unit_strain": 1.3, "lowest_form": {"mean_distance_from_Ti_to_its_4_nearest_Ge_Å": [2.557, 2.564, 2.572, 2.58, 2.587]}, "saddle": {"plane": ["(0 0 1)", "(0 0 1)", null, "(0 1 0)", "(0 1 0)"], "mean_distance_from_Ti_to_its_6_nearest_Ge_Å": [2.53, 2.539, 2.548, 2.556, 2.565]}, "barrier_eV": [1.318, 1.269, 1.213, 1.139, 1.053]}, "uniaxial_stress_along_[1 1 0]_unless_another_is_named": {"strain_%": [-1.0, 0.0, 1.0], "stress_GPa": [-1.42, 0.0, 1.34], "volume_change_per_unit_strain": 0.64, "lowest_form": {"mean_distance_from_Ti_to_its_4_nearest_Ge_Å": [2.568, 2.572, 2.576]}, "saddle": {"direction": ["[1 1 0]", null, "[1 -1 0]"], "mean_distance_from_Ti_to_its_6_nearest_Ge_Å": [2.547, 2.548, 2.556]}, "barrier_eV": [1.216, 1.213, 1.159]}}, "run_times": ["r²SCAN relaxation and search for lower states of the perfect supercell, in the DFT code (256 atoms): 252 s on 32 vCPUs (AMD EPYC).", "r²SCAN relaxation and search for lower states, in the DFT code (257 atoms): 520 s on 32 vCPUs (AMD EPYC).", "r²SCAN relaxations and searches for lower states under strain of the perfect supercell, in the DFT code, 5 runs (256 atoms): 372 to 763 s each on 32 vCPUs (AMD EPYC).", "r²SCAN relaxations and searches for lower states under strain, in the DFT code (257 atoms): 4,765 s on 32 vCPUs (AMD EPYC).", "r²SCAN saddle search and search for lower states, in the DFT code (257 atoms): 4,599 s on 32 vCPUs (AMD EPYC).", "r²SCAN saddle searches and searches for lower states under strain, in the DFT code (257 atoms): 9,423 s on 32 vCPUs (AMD EPYC).", "HSE06 relaxation and search for lower states of the perfect supercell, in the DFT code (256 atoms): 84 s on one H200.", "HSE06 relaxation and search for lower states, in the DFT code (257 atoms): 90 s on one H200.", "HSE06 saddle search and search for lower states, in the DFT code (257 atoms): 153 s on one H200.", "PBEsol relaxation and search for lower states of the perfect supercell, in the DFT code (256 atoms): 150 s on 32 vCPUs (AMD EPYC).", "PBEsol relaxation and search for lower states, in the DFT code (257 atoms): 406 s on 32 vCPUs (AMD EPYC).", "PBEsol saddle search and search for lower states, in the DFT code (257 atoms): 425 s on 32 vCPUs (AMD EPYC)."]}